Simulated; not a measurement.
{"formula": "Y6CSe2S3", "space_group": "C2/m", "property": "orbital make-up of the electronic states", "method": {"name": "r²SCAN, with Löwdin's projections of the states", "program": "our DFT code", "known_error": "In our tests on 61 crystals, our DFT code and VASP agreed within 0.05 eV on a centre and 1 point on a share nine times in ten, but another choice of orbitals often changes a share by 10 to 60% of itself, and typically moves a centre by 0.1 eV, or by 0.3 for an early metal's d and 0.7 for a metal's p."}, "notes": ["Our DFT code projects the states on free atoms' orbitals, made orthogonal by Löwdin's method, and our own script averages over energy, so counts and shares are approximate.", "A shell's centre is the mean energy of the middle 80% of its filled states, over all its element's atoms, and its marks are the means around their 10% and 90% points. Its count includes its share of the bonds, so a formally empty shell has one too.", "Energies are from the Fermi level, and states are counted down to −17 eV. A shell may have gaps between its marks, so its centre is a mean and needn't be a level. Weight in a distant band can pull a mark far out, and the centre too.", "Densities of states are of both spins, and are converged to about 5%, except beside narrow peaks and in dips. Those at the Fermi level are averaged over about 0.1 eV, so beside a steep edge they take in its tail.", "The rest of the states lies in shells that aren't named, such as most elements' outer s, or in no orbital, as between the atoms. Most metals' empty p shells aren't projected on, so their neighbours' counts and shares take in part of that weight.", "The d shell of Y is wide enough to take in part of the neighbours' states, so its weight in the filled states and at the Fermi level can be too high.", "These states are calculated without spin–orbit coupling, which would split Se 4p."], "structure": {"cell": {"a": 17.248, "b": 3.871, "c": 7.938, "beta": 102.57}, "sites": [["Y", "4i", 0.1459, 0, 0.0643], ["Y", "4i", 0.1578, 0, 0.5954], ["Y", "4i", 0.4984, 0, 0.2124], ["C", "2a", 0, 0, 0], ["Se", "4i", 0.3305, 0, 0.663], ["S", "2c", 0, 0, 0.5], ["S", "4i", 0.3307, 0, 0.1621]], "relaxed_in": "r²SCAN", "starting_structure": "a calculated one from the Alexandria database"}, "values": {"filled_shells": {"Y 4d": {"electrons_per_atom": 2.1, "centre_eV": null, "lower_mark_eV": null, "upper_mark_eV": -0.5}, "C 2p": {"electrons_per_atom": 3.4, "centre_eV": -2.51, "lower_mark_eV": -3.0, "upper_mark_eV": -2.2}, "Se 4p": {"electrons_per_atom": 4.6, "centre_eV": -5.05, "lower_mark_eV": -6.3, "upper_mark_eV": -4.0}, "S 3p": {"electrons_per_atom": 4.7, "centre_eV": -5.28, "lower_mark_eV": -6.3, "upper_mark_eV": -4.2}}, "states_at_the_fermi_level_per_eV_per_atom": 0.24, "mean_states_per_eV_per_atom_in_ranges_from_the_fermi_level": {"−1.5 to 0 eV": 0.22, "−0.3 to 0 eV": 0.24, "0 to 0.3 eV": 0.28, "0 to 1.5 eV": 0.49}, "shares_at_the_fermi_level_percent": {"Y 4d": 83, "S 3p": 5, "Se 4p": 3, "C 2p": 2, "the rest": 7}, "states_at_the_fermi_level_per_eV_per_atom_of_its_element": {"Y 4d": 0.39, "C 2p": 0.068, "Se 4p": 0.046, "S 3p": 0.045}}, "ground_state": {"method": "r²SCAN", "program": "our DFT code", "energy_above_hull_meV_per_atom": 28, "magnetic_order": "none"}, "notes_on_the_results": {"notes": ["Part of Y 4d lies far down, among the s bands, which pull its lower mark down to −10.9 eV, and can pull its centre too, which comes out at −3.89 eV, so neither is given as a value.", "Within 1.5 eV of the Fermi level the density of states, per eV and atom and averaged over about 0.1 eV, is highest (0.76) at the upper end of that range. Within 1.5 eV of the Fermi level it is lowest (0.063) at the lower end of that range."]}, "run_times": {"this_property": ["Our DFT code, r²SCAN single point with density of states (12 atoms, 500 k-points, 2,601-point k-mesh for the density of states): 79 s on 16 vCPUs (AMD EPYC)."]}}